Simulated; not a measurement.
{"formula": "Y2SiO5", "space_group": "P2_1/c", "property": "electronic permittivity and Born charges", "method": {"name": "HSE06 perturbation theory, with the ions held, on the structure from r²SCAN", "program": "dft", "known_error": "In our tests of HSE06 on 19 crystals without moments, the electronic permittivity was typically 2% from the measured one, and at worst 35% too low."}, "notes": ["The indices and the reflectance, at normal incidence, hold well below the gap and above the vibrations, and the polarisability is by Clausius and Mossotti's relation. A single permittivity is a mean over directions, and the single index and the reflectance follow from the mean electronic permittivity. The principal indices are listed lowest first, and the birefringence is their spread.", "Tensors have x along a and y in the plane of a and b, and a Born tensor is that of the atom at its site's listed position, with a row for each direction of the field. An element's sites are numbered in the structure's order.", "The structure's stability wasn't tested in HSE06.", "The remaining notes are on the crystal's structure and ground state.", "The gap in r²SCAN is typically 20 to 30% too narrow, by our tests."], "caution": "The crystal's structure or ground state is in some doubt; see the notes after the results.", "values": {"electronic_permittivity": 3.36, "refractive_index": 1.83, "principal_refractive_indices": [1.818, 1.832, 1.846], "birefringence": 0.028, "reflectance_below_the_gap": 0.086, "electronic_polarisability_Å3_per_formula_unit": 10.5, "electronic_permittivity_tensor": [[3.32, 0, 0.04], [0, 3.36, 0], [0.04, 0, 3.39]], "born_charges_e": [{"site": "Y1", "mean": 3.65, "tensor": [[3.31, 0, 0.08], [0.16, 3.74, 0.25], [0, 0.28, 3.92]]}, {"site": "Y2", "mean": 3.85, "tensor": [[4.06, -0.11, -0.17], [-0.04, 3.63, 0.04], [-0.11, 0.01, 3.85]]}, {"site": "Si", "mean": 3.19, "tensor": [[3.18, 0.23, 0.25], [0.07, 3.41, 0.04], [0.3, 0.05, 2.99]]}, {"site": "O1", "mean": -2.06, "tensor": [[-2.42, 0.29, -0.13], [0.36, -1.88, 0.05], [-0.08, 0.01, -1.9]]}, {"site": "O2", "mean": -2.41, "tensor": [[-2.38, -0.25, -0.19], [-0.27, -2.38, 0.02], [-0.14, 0.03, -2.46]]}, {"site": "O3", "mean": -2.1, "tensor": [[-2.01, -0.13, 0.19], [-0.16, -1.92, 0.35], [0.17, 0.42, -2.38]]}, {"site": "O4", "mean": -2.08, "tensor": [[-1.53, 0.09, -0.09], [0.05, -2.14, -0.19], [-0.14, -0.29, -2.58]]}, {"site": "O5", "mean": -2.04, "tensor": [[-2.21, 0.51, 0.06], [0.52, -2.45, -0.09], [-0.01, -0.06, -1.44]]}]}, "measured": ["Measured on Y2SiO5 (C2/c): electronic permittivity 3.16 (greatest principal value, infrared generalized ellipsometry).", "Measured on Y2SiO5 (C2/c): electronic permittivity 3.11 (least principal value, infrared generalized ellipsometry).", "Measured on Y2SiO5 (C2/c): refractive index 1.8 (at 420 nm, at emission peak wavelength).", "Measured on Y2SiO5 (phase not stated): refractive index 1.8 (single crystal, at 420 nm).", "Measured on Y2SiO5 (monoclinic C, C2/c): refractive index 1.8 (single crystal)."], "structure": {"cell": {"a": 9.051, "b": 6.872, "c": 6.689, "beta": 106.13}, "sites": [["Y", "4e", 0.0268, 0.1253, 0.2325], ["Y", "4e", 0.3763, 0.1394, 0.0621], ["Si", "4e", 0.2995, 0.5884, 0.0277], ["O", "4e", 0.1153, 0.6352, 0.9922], ["O", "4e", 0.1139, 0.119, 0.94], ["O", "4e", 0.292, 0.0713, 0.3404], ["O", "4e", 0.3747, 0.0487, 0.728], ["O", "4e", 0.3961, 0.7188, 0.5216]], "relaxed_in": "r²SCAN", "starting_structure": "a calculated one from the Open Quantum Materials Database"}, "ground_state": {"method": "r²SCAN", "program": "dft", "energy_above_hull_meV_per_atom": 12, "magnetic_order": "none"}, "notes_on_the_results": {"notes": ["The remaining notes are on the crystal's structure and ground state.", "The crystal lies 12 meV per atom above another structure of this formula, a measured one (COD 1542007) in space group C2/c."]}, "run_times": {"this_property": ["HSE06 single point (32 atoms, 12 k-points): 22 s on 16 vCPUs (AMD EPYC).", "HSE06 DFPT permittivity and Born charges with their ground state (32 atoms, 12 k-points): 9.2 min on 16 vCPUs (AMD EPYC).", "Together these used 2.5 vCPU-hours."]}}